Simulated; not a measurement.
{"formula": "Na2VOF4", "space_group": "C2/c", "property": "orbital make-up of the electronic states", "method": {"name": "r²SCAN+U (U = 1 eV on V), with Löwdin's projections of the states", "program": "our DFT code", "known_error": "In our tests on eleven compounds of Cr to Ni, VASP's U, which acts on other orbitals than our DFT code's, gave the d states 1 to 9 points more of the valence edge, in one made the lowest empty state another band's, and moved the d states' centre up by up to 0.4 eV and the anion's p down by up to 0.6 in the five where those were compared, while another choice of orbitals often changes a share by 10 to 60% of itself."}, "notes": ["Our DFT code projects the states on free atoms' orbitals, made orthogonal by Löwdin's method, and our own script averages over energy, so counts and shares are approximate.", "A shell's centre is the mean energy of the middle 80% of its filled states, over all its element's atoms, and its marks are the means around their 10% and 90% points. Its count includes its share of the bonds, so a formally empty shell has one too.", "What a shell has below the lowest energy that is counted, as in the 2s bands of N, O and F, is left out, so its count can be short.", "Energies are from the valence-band top, and states are counted down to −12 eV. A shell may have gaps between its marks, so its centre is a mean and needn't be a level. Weight in a distant band can pull a mark far out, and the centre too.", "The U lowers the filled states of the shell that it acts on and raises the empty ones, so these figures depend on its size.", "The shares of the highest filled and the lowest empty state are means over any states that are degenerate with them. Those within 0.3 eV can differ, since a flatter band nearby can outweigh that state.", "The rest of the states lies in shells that aren't named, such as most elements' outer s, or in no orbital, as between the atoms. Most metals' empty p shells aren't projected on, so their neighbours' counts and shares take in part of that weight.", "The remaining notes are on the crystal's structure and ground state.", "In our tests on five chlorides and bromides, the gap in r²SCAN with a U was up to 1.5 eV too narrow. We have tested no fluoride, whose gap may be several eV too narrow.", "r²SCAN+U can choose the wrong magnetic order, or give one to a crystal that really has none.", "A U can give moments to a compound with one d electron that really has none, as it does the metal SrVO₃, and VO₂, whose ions really pair."], "caution": "The crystal's structure or ground state is in some doubt; see the notes after the results.", "values": {"filled_shells": {"V 3d": {"electrons_per_atom": 2.9, "centre_eV": -3.39, "lower_mark_eV": -5.8, "upper_mark_eV": 0.0}, "O 2p": {"electrons_per_atom": 4.6, "centre_eV": -3.2, "lower_mark_eV": -4.6, "upper_mark_eV": -2.6}, "F 2p": {"electrons_per_atom": 5.7, "centre_eV": -4.48, "lower_mark_eV": -5.8, "upper_mark_eV": -3.3}}, "shares_within_0.3_eV_of_the_valence_band_top_percent": {"V 3d": 80, "F 2p": 18, "the rest": 2}, "shares_within_0.3_eV_of_the_conduction_band_bottom_percent": {"V 3d": 70, "O 2p": 21, "F 2p": 5, "the rest": 4}, "shares_of_the_highest_filled_state_percent": {"V 3d": 79, "F 2p": 20, "the rest": 1}, "shares_of_the_lowest_empty_state_percent": {"V 3d": 71, "O 2p": 19, "F 2p": 4, "the rest": 6}, "other_spins_edge_below_the_valence_band_top_eV": 2.53, "other_spins_edge_above_the_conduction_band_bottom_eV": 0.78, "top_and_bottom_have_opposite_spins": false}, "structure": {"cell": {"a": 12.628, "b": 10.198, "c": 6.722, "beta": 107.11}, "sites": [["Na", "8f", 0.1019, 0.1062, 0.1241], ["Na", "8f", 0.1667, 0.4039, 0.0312], ["V", "8f", 0.1347, 0.2626, 0.5818], ["O", "8f", 0.0133, 0.3263, 0.5116], ["F", "8f", 0.0932, 0.0909, 0.4611], ["F", "8f", 0.1544, 0.1877, 0.8494], ["F", "8f", 0.1885, 0.3027, 0.3437], ["F", "8f", 0.2121, 0.4151, 0.7271]], "relaxed_in": "r²SCAN+U (U = 1 eV on V)", "starting_structure": "a calculated one from the Materials Project"}, "ground_state": {"method": "r²SCAN+U", "program": "our DFT code", "energy_above_hull_meV_per_atom": 0, "magnetic_order": "ferromagnetic", "kind_of_order_is_decided_in_this_method": false}, "notes_on_the_results": {"notes": ["The remaining notes are on the crystal's structure and ground state.", "The magnetic order is undecided, since the lowest states are too close to rank with confidence.", "The gap depends on the order: in r²SCAN+U and on the same k-points, another state, with opposed spins and no net moment, has a gap that is 0.08 eV wider.", "The electrons with a U may settle in several states, and this is the lowest that a search found in this cell."]}, "run_times": {"this_property": ["Our DFT code, r²SCAN+U single point with density of states (32 atoms, 4×4×4 k-mesh, 441-point k-mesh for the density of states, spin-polarised): 2.3 min on 16 vCPUs (AMD EPYC)."]}}